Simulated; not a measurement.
{"formula": "Sb4O7", "space_group": "P-1", "property": "Mössbauer parameters", "of": {"nucleus": "121Sb"}, "method": {"name": "r²SCAN", "program": "dft", "known_error": "In our tests its isomer shifts missed 16 measured ones by 0.5 mm/s on average, and its quadrupole couplings missed 83 measured ones of various elements, three of them Sb's, by 10% in the median."}, "notes": ["The parameters are for atoms at rest. Velocities are for the γ ray of 37.13 keV. The coupling is eQVzz, for the ground level's tabulated quadrupole moment Q of −543 mb (Stone, IAEA, INDC(NDS)-0833, 2021). A site's number counts its element's sites in the structure's order.", "The isomer shift is against InSb, from the density at the nucleus by a straight line that is fitted to the measured shifts of 16 sites. In our tests that line put InSb itself at +0.47 mm/s, and not at zero. How well it ranks similar crystals hasn't been tested.", "Spin–orbit coupling is left out, which can move the gradients at and beside Sb. In our tests it moved some heavy elements' by next to nothing, and Bi's in Bi₂Se₃ by over half.", "Where the asymmetry is near 1, the signs and Vzz's axis say little.", "The remaining notes are on the crystal's structure and ground state.", "The gap in r²SCAN is typically 20 to 30% too narrow, by our tests."], "caution": "Some of these results are doubtful; see the notes after them.", "values": {"sites": {"Sb1": {"isomer_shift_mm_per_s": 8.19, "quadrupole_coupling_mm_per_s": 1.84, "Vzz_1e21_V_per_m2": 4.19, "asymmetry": 0.99}, "Sb2": {"isomer_shift_mm_per_s": 8.18, "quadrupole_coupling_mm_per_s": 5.96, "Vzz_1e21_V_per_m2": -13.6, "asymmetry": 0.18, "Vzz_axis": "towards a neighbouring O"}, "Sb3": {"isomer_shift_mm_per_s": -3.97, "quadrupole_coupling_mm_per_s": 15.44, "Vzz_1e21_V_per_m2": -35.2, "asymmetry": 0.29, "Vzz_axis": "at 60° to its shortest bond (to O)"}, "Sb4": {"isomer_shift_mm_per_s": -6.09, "quadrupole_coupling_mm_per_s": 16.69, "Vzz_1e21_V_per_m2": -38.1, "asymmetry": 0.45, "Vzz_axis": "at 50° to its shortest bond (to O)"}, "Sb5": {"isomer_shift_mm_per_s": -5.28, "quadrupole_coupling_mm_per_s": 14.94, "Vzz_1e21_V_per_m2": -34.1, "asymmetry": 0.35, "Vzz_axis": "at 46° to its shortest bond (to O)"}}, "mean_isomer_shift_mm_per_s": -1.79}, "structure": {"cell": {"a": 6.633, "b": 7.424, "c": 7.396, "alpha": 68.09, "beta": 85.11, "gamma": 75.57}, "sites": [["Sb", "1a", 0, 0, 0], ["Sb", "1b", 0, 0, 0.5], ["Sb", "2i", 0.2444, 0.5354, 0.399], ["Sb", "2i", 0.2859, 0.5561, 0.8592], ["Sb", "2i", 0.4546, 0.0291, 0.2385], ["O", "2i", 0.0992, 0.712, 0.1505], ["O", "2i", 0.1133, 0.9416, 0.764], ["O", "2i", 0.2098, 0.7478, 0.5179], ["O", "2i", 0.2075, 0.1485, 0.3697], ["O", "2i", 0.2809, 0.0475, 0.0238], ["O", "2i", 0.4812, 0.3236, 0.1151], ["O", "2i", 0.4814, 0.4138, 0.7051]], "relaxed_in": "r²SCAN", "starting_structure": "a guess, made by putting other elements into another crystal's structure, and relaxing or resizing it with learned potentials"}, "ground_state": {"method": "r²SCAN", "program": "dft", "energy_above_hull_meV_per_atom": 44, "magnetic_order": "none"}, "notes_on_the_results": {"notes": ["At Sb1 the asymmetry is so near 1 that the quadrupole coupling and Vzz have no sign.", "By Löwdin's projections, Sb3's valence shell holds 1.69 s and 1.89 p electrons, of which the p orbital along the axis of Vzz holds 0.84 electrons, and the two across it 0.53 each on average; Sb4's valence shell holds 1.76 s and 1.79 p electrons, of which the p orbital along the axis of Vzz holds 0.78 electrons, and the two across it 0.51 each on average; Sb5's valence shell holds 1.74 s and 1.81 p electrons, of which the p orbital along the axis of Vzz holds 0.78 electrons, and the two across it 0.52 each on average. These counts move charge from anions to cations, so they compare only between sites with like neighbours, and to about 0.03 electron. In our tests such counts followed large changes of a gradient, but not always those of about 10%. In a few test crystals an s electron was worth about −19 mm/s of shift, and a p electron +1.", "The remaining notes are on the crystal's structure and ground state.", "Learned potentials relaxed some other structures of this formula and put them higher, and DFT didn't calculate them, so one may still be lower."]}, "run_times": {"this_property": ["r²SCAN single point with electric field gradients (22 atoms, 120 k-points): 13 s on 16 vCPUs (AMD EPYC).", "r²SCAN single point (22 atoms, 120 k-points): 17 s on 16 vCPUs (AMD EPYC).", "Together these used 8.0 vCPU-minutes."]}}